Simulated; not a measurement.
{"formula": "K3PaTi2Te6", "space_group": "C2/m", "property": "plasma frequency and Fermi velocity", "method": {"name": "r²SCAN+rVV10", "program": "The DFT code and BoltzTraP2 26.3.1", "known_error": "In our tests on 28 metals, its plasma frequencies missed the measured ones by 13% in the median and were mostly too high, most of all in the magnets Fe and FeSn, at 1.7 and 2.6 times the measured."}, "notes": ["BoltzTraP2 interpolated the bands from 462 irreducible k-points. The sums over the Fermi surface are at 300 K, without spin–orbit coupling. The plasma frequency is Drude's, unscreened. All electrons are taken to have one mean free path λ, which isn't calculated. Correlations that make electrons heavier are left out.", "In reality an actinide's 5f bands are much changed by spin–orbit coupling and by correlation, which are left out, so these figures are only a rough guide wherever those bands reach the Fermi level.", "These are the figures of the magnetic order that is given, and can change much with that order.", "The remaining notes are on the crystal's structure and ground state.", "Few compounds of Pa have been made, so a missing competing phase is likelier than usual.", "A partly filled 5f shell has several states in r²SCAN, and a calculation can end in one that is up to 0.1 eV per atom above the lowest, with another gap and another ranking of the magnetic orders. In our tests, r²SCAN's volumes for metals with moments on uranium, plutonium or americium ran from 6% too small to 15% too large.", "The ground state's moments on protactinium are the spins alone, without the orbital moments that spin–orbit coupling brings. The real moments on protactinium, and their order, may be quite different, and in many such metals they vanish.", "DFT can miss strong correlation in the 5f bands of protactinium, so the real states at the Fermi level may be quite different.", "The ground state's two gaps alone don't show whether spin–orbit coupling has inverted the bands.", "r²SCAN+rVV10 can give a metal moments that are too large, or that the real one lacks, and can choose the wrong order."], "caution": "Some of these results are doubtful; see the notes after them.", "structure": {"cell": {"a": 7.39, "b": 12.805, "c": 8.499, "beta": 107.06}, "sites": [["K", "2a", 0, 0, 0], ["K", "4g", 0, 0.336, 0], ["Pa", "2d", 0, 0.5, 0.5], ["Ti", "4h", 0, 0.1591, 0.5], ["Te", "4i", 0.2207, 0, 0.7059], ["Te", "8j", 0.2399, 0.3245, 0.6991]], "relaxed_in": "r²SCAN+rVV10", "starting_structure": "a calculated one from the Alexandria database"}, "values": {"plasma_frequency_eV": 0.22, "rms_fermi_velocity_1e5_m_per_s": 0.69, "resistivity_times_mean_free_path_1e-16_ohm_m2": 750, "lowest_plasma_frequency_eV": 0.06, "highest_plasma_frequency_eV": 0.34, "resistivity_times_mean_free_path_along_best_axis_1e-16_ohm_m2": 344, "resistivity_times_mean_free_path_along_worst_axis_1e-16_ohm_m2": null, "spin_polarisation_of_current_percent": 100}, "ground_state": {"method": "r²SCAN+rVV10", "program": "dft", "energy_above_hull_meV_per_atom": 28, "magnetic_order": "ferromagnetic", "kind_of_order_is_decided_in_this_method": false}, "notes_on_the_results": {"notes": ["The plasma frequency is 0.34 eV along a, 0.18 along b and 0.06 normal to the ab plane, with a root mean square of 0.22.", "The resistivity times λ is 344 × 10⁻¹⁶ Ω m² along a, 1100 along b and 5800 normal to the ab plane, with a harmonic mean of 750. A product of over 999 isn't given as a value, since it is only rough, and the k-mesh's noise can make it far too low.", "The mean plasma frequency is 0.22 eV for the majority spin and 0.00 eV for the minority spin, which add in squares. In these sums the two spins have 0.13 and 0.00 states per eV and atom. With one relaxation time, the current's spin polarisation is 100%, in favour of the majority spin.", "A plasma frequency under 0.2 eV may be mostly the k-mesh's noise.", "In this method it has few carriers, whose number rests on a slight overlap of the bands, so these figures are only rough.", "The remaining notes are on the crystal's structure and ground state.", "The magnetic order is undecided, since the lowest states are too close to rank with confidence."]}, "run_times": {"this_property": ["r²SCAN+rVV10 single point with band energies, 5 runs (12 atoms, 288 k-points, spin-polarised): from 67 s (bands at 72 k-points) to 2.2 min (bands at 320 k-points) on 16 vCPUs (Intel Xeon), summing to 9.2 min.", "BoltzTraP2, band interpolation and Boltzmann transport, 3 runs (12 atoms, 10 bands): from 3 s (72 irreducible k-points) to 4 s (160 irreducible k-points) on 4 vCPUs (AMD EPYC), summing to 10 s.", "Together these used 2.5 vCPU-hours."]}}